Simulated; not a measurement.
{"formula": "CdInSbSe", "space_group": "R3m", "property": "Mössbauer parameters", "of": {"nucleus": "121Sb"}, "method": {"name": "r²SCAN+rVV10", "program": "dft", "known_error": "In our tests its isomer shifts missed 16 measured ones by 0.5 mm/s on average, and its quadrupole couplings missed 83 measured ones of various elements, three of them Sb's, by 10% in the median."}, "notes": ["The parameters are for atoms at rest. Velocities are for the γ ray of 37.13 keV. The coupling is eQVzz, for the ground level's tabulated quadrupole moment Q of −543 mb (Stone, IAEA, INDC(NDS)-0833, 2021).", "The isomer shift is against InSb, from the density at the nucleus by a straight line that is fitted to the measured shifts of 16 sites. In our tests that line put InSb itself at +0.47 mm/s, and not at zero. How well it ranks similar crystals hasn't been tested.", "Spin–orbit coupling is left out, which can move the gradients at and beside In and Sb. In our tests it moved some heavy elements' by next to nothing, and Bi's in Bi₂Se₃ by over half.", "The remaining notes are on the crystal's structure and ground state.", "With spin–orbit coupling a gap in r²SCAN+rVV10 is usually too narrow, so it needn't be nearer the real one than the gap without."], "caution": "The crystal's structure or ground state is in some doubt; see the notes after the results.", "values": {"sites": {"Sb": {"isomer_shift_mm_per_s": 0.72, "quadrupole_coupling_mm_per_s": 1.48, "Vzz_1e21_V_per_m2": -3.38, "asymmetry": 0, "Vzz_axis": "along c (towards a neighbouring Cd)"}}}, "structure": {"cell": {"a": 4.493, "c": 21.742}, "sites": [["Cd", "3a", 0, 0, 0], ["In", "3a", 0, 0, 0.506], ["Sb", "3a", 0, 0, 0.1282], ["Se", "3a", 0, 0, 0.6278]], "relaxed_in": "r²SCAN+rVV10", "starting_structure": "a guess, made by putting other elements into a structure that a learned potential had relaxed, and scaling its cell"}, "ground_state": {"method": "r²SCAN+rVV10", "program": "dft", "energy_above_hull_meV_per_atom": 35, "magnetic_order": "none"}, "notes_on_the_results": {"notes": ["By Löwdin's projections, Sb's valence shell holds 1.52 s and 3.78 p electrons, of which the p orbital along the axis of Vzz holds 1.40 electrons, and the two across it 1.19 each on average. These counts move charge from anions to cations, so they compare only between sites with like neighbours, and to about 0.03 electron. In our tests such counts followed large changes of a gradient, but not always those of about 10%. In a few test crystals an s electron was worth about −19 mm/s of shift, and a p electron +1.", "The remaining notes are on the crystal's structure and ground state.", "In r²SCAN+rVV10, a gap as narrow as this crystal's is often half the real one, or less."]}, "run_times": {"this_property": ["r²SCAN+rVV10 single point with electric field gradients (4 atoms, 338 k-points): 13 s on 4 vCPUs (AMD EPYC).", "r²SCAN+rVV10 single point (4 atoms, 338 k-points): 15 s on 4 vCPUs (AMD EPYC).", "Together these used 1.9 vCPU-minutes."]}}